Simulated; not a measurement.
{"material": "amorphous In₇₉Ga₂₁ oxide", "nominal_atomic_percent": {"Ga": 8.4, "In": 31.6, "O": 60.0}, "how_its_cells_were_made": "The learned potential PET-MAD-S 1.6 cooled 6 melts of about 100 atoms (starting temperature 3300 to 4000 K) at 73 to 89 K/ps, with its pressure corrected to DFT's, to 45% of their starting temperature, and then to 300 K in a few ps. VASP, in r²SCAN+rVV10 without spin, then relaxed each glass's atoms and volume at 0 K. Springs kept the hot anions from pairing. So fast a quench leaves more disorder than a real glass has, and the composition may really crystallise or unmix.", "cell": "Number 3 of 6. One cell's values scatter about the glass's.", "atoms_in_the_cell": {"Ga": 8, "In": 32, "O": 60}, "structure": {"method": "A learned potential's quench, last relaxed in r²SCAN+rVV10 by our DFT code.", "cubic_cell_side_angstrom": 10.84, "positions_angstrom": {"Ga": [[6.23, 9.79, 5.92], [1.96, 5.71, 0.0], [0.7, 8.72, 4.97], [3.76, 7.37, 5.84], [9.98, 6.31, 8.41], [10.1, 5.33, 1.5], [7.26, 6.2, 0.36], [4.66, 5.05, 1.91]], "In": [[0.44, 8.39, 0.45], [0.74, 0.15, 2.73], [6.8, 2.27, 5.78], [1.75, 7.79, 8.32], [9.29, 5.99, 5.04], [8.81, 8.34, 2.81], [3.43, 9.92, 3.89], [7.03, 9.09, 10.78], [6.3, 0.32, 2.77], [5.02, 1.51, 10.76], [2.23, 2.96, 1.45], [9.19, 0.69, 0.59], [5.88, 7.78, 3.31], [6.93, 7.03, 7.79], [1.95, 6.25, 3.48], [4.17, 2.22, 7.6], [3.55, 2.49, 4.34], [7.58, 3.46, 2.36], [9.89, 9.5, 8.05], [10.62, 3.3, 9.67], [7.43, 0.43, 8.32], [4.48, 9.55, 8.75], [8.97, 0.31, 4.61], [10.73, 3.14, 3.71], [1.78, 0.41, 10.11], [1.01, 0.96, 6.59], [3.57, 8.44, 0.98], [9.53, 3.39, 6.75], [5.97, 5.07, 5.13], [1.8, 4.44, 6.75], [7.45, 3.69, 9.38], [4.47, 5.01, 9.42]], "O": [[6.04, 10.8, 9.84], [8.81, 2.24, 10.15], [0.02, 7.11, 4.19], [5.45, 6.61, 6.26], [3.23, 1.18, 0.76], [2.23, 9.15, 10.12], [7.72, 7.19, 4.22], [5.5, 2.82, 9.28], [0.82, 5.97, 7.76], [7.84, 2.37, 7.59], [3.48, 0.58, 8.73], [1.87, 7.06, 1.29], [7.1, 7.58, 1.58], [1.66, 2.01, 3.27], [7.9, 4.34, 5.62], [0.48, 8.72, 6.78], [7.73, 7.28, 9.78], [3.25, 4.46, 0.4], [7.51, 1.85, 3.92], [8.89, 6.95, 7.02], [5.03, 9.47, 2.27], [5.05, 8.35, 10.37], [0.1, 10.4, 0.71], [0.48, 2.9, 7.75], [8.35, 4.71, 0.62], [0.22, 5.14, 10.66], [4.62, 0.79, 4.0], [10.83, 4.47, 5.42], [2.94, 5.64, 5.34], [0.91, 4.66, 2.4], [6.34, 9.06, 7.63], [2.47, 8.06, 4.56], [4.16, 6.75, 2.57], [7.21, 9.98, 4.34], [0.82, 2.13, 0.12], [5.8, 0.65, 6.74], [9.87, 7.19, 1.43], [8.61, 10.51, 6.69], [10.17, 9.63, 3.78], [2.21, 9.6, 2.22], [6.32, 5.2, 8.48], [2.97, 6.52, 9.56], [1.53, 10.55, 4.89], [3.43, 8.41, 7.33], [3.61, 3.85, 2.85], [4.92, 8.8, 5.0], [0.49, 0.17, 8.42], [10.21, 1.79, 5.41], [5.03, 3.29, 5.77], [9.25, 4.61, 8.58], [8.64, 10.16, 9.66], [6.16, 4.81, 3.1], [10.6, 7.86, 9.33], [9.24, 4.54, 3.06], [2.55, 2.29, 6.13], [9.83, 1.45, 2.59], [6.48, 1.94, 1.39], [5.69, 5.22, 0.37], [7.95, 10.14, 1.63], [3.22, 3.95, 8.19]]}}, "density": {"method": "The volume that VASP's r²SCAN+rVV10 gave after the learned potential's quench.", "known_error": "It was 4% from the measured density (root mean square) in 45 oxide glasses and dense films.", "g_per_cm3": 6.77}, "thermal_conductivity": {"method": "Calculated by the harmonic theory of Allen and Feldman, in r²SCAN+rVV10 without spin, by our plane-wave PAW DFT code. That relaxed the cell's atoms again at its volume, to 0.003 eV/Å, and found its force constants by perturbation theory, at 500 eV and Γ. They were interpolated to 4×4×4 wavevectors, with the long-ranged forces of the Born charges. A mode's diffusivity sums its couplings to the others by the heat flux, and we gave that sum's delta function a Gaussian's standard deviation of 1 meV, which is four spacings of the lower half of the modes. The modes have Bose–Einstein statistics, and the structure is frozen at every temperature. Anharmonicity, the long free paths of sound waves, any electrons' heat and a film's interfaces are left out.", "known_error": "It usually reads low, and it failed its check on films. For about 55 bulk oxide glasses at room temperature, it gave a median 0.8 of the measured value, and 0.65 to 1.1 for eight in ten. About a quarter of those were measured as diffusivities, which we multiplied by our own heat capacities. For 19 oxide and nitride films the median was 0.8 too, but that range was 0.5 to 1.6, and it predicted the changes between one laboratory's films no better than assuming none. In–Zn and In–Ga–Zn oxides read 0.45 to 0.75, and no oxide of Hf or Zr could be checked. Other temperatures are nearly unchecked, and the cold values can be much lower still, as Si₃N₄'s was at 100 K.", "at_300_k_w_per_m_k": 0.837, "along_x_y_and_z_at_300_k_w_per_m_k": [0.883, 0.848, 0.781], "by_temperature_w_per_m_k": {"100 K": 0.477, "150 K": 0.623, "200 K": 0.723, "250 K": 0.791, "300 K": 0.837, "400 K": 0.893, "500 K": 0.923, "600 K": 0.941}}, "dielectric_response": {"method": "Perturbation theory in r²SCAN+rVV10 by our DFT code, on a shifted 2×2×2 mesh, with the ions' part from the harmonic modes at Γ. One soft mode can dominate that part in a cell.", "known_error": "These weren't themselves checked against measurements. In 356 oxide cells both constants were a median 2% above those of a method in VASP, whose static constant erred by about 25% against measured oxides. That one was 1.6 to 1.8 times too high for five of nine films with much La or Zr, and only 0.4 to 0.6 of the four highest measured constants, those of Nb₂O₅, SrTa₂O₆, LaLuO₃ and a bismuth borate.", "electronic_dielectric_constant": 4.47, "static_dielectric_constant": 18.5, "mean_born_charges_e": {"Ga": 3.0, "In": 3.29, "O": -2.16}}, "run_times": ["r²SCAN+rVV10 relaxation, perturbation theory with a field and Allen–Feldman sums in our DFT code (100 atoms): 671 s on 16 vCPUs (AMD EPYC)."]}